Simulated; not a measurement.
{"formula": "CaZrAs", "space_group": "I4/mmm", "property": "relaxed structure and formation energy", "method": {"name": "r²SCAN", "program": "dft", "known_error": "On compounds other than oxides and halides in our tests, it missed measured formation enthalpies by 0.06 eV per atom and volumes by 1.6% on average. Its competing phases and elements may have used any of our builds. Put on one zero, their energies agreed within 0.13 meV per atom in nine of ten, but about one magnetic run in fifty ended in another state."}, "notes": ["A learned potential took the relaxation's first steps, and DFT finished it. No distortion of lower symmetry was looked for, except any that an order of spins or orbitals brings, so the crystal may be unstable against one.", "The hull is built from a list of measured and predicted phases of these elements, in the same method. Most of those were relaxed by a learned potential and then loosely by DFT, which in a few left the potential's cell as it was.", "In our tests the cohesive energies of 22 transition metals missed by 0.4 eV per atom on average, and a compound carries its elements' errors in proportion.", "The states at the Fermi level are averaged over about 0.1 eV.", "Our list of phases has no other structure of this formula, so none was compared."], "structure": {"cell": {"a": 4.168, "c": 16.059}, "sites": [["Ca", "4e", 0, 0, 0.1758], ["Zr", "4c", 0, 0.5, 0], ["As", "4e", 0, 0, 0.3717]], "relaxed_in": "r²SCAN", "before_relaxation": {"source": "a calculated one from the Alexandria database", "space_group": "I4/mmm", "cell": {"a": 4.186, "c": 16.098}, "sites": [["Ca", "4e", 0, 0, 0.1758], ["Zr", "4c", 0, 0.5, 0], ["As", "4e", 0, 0, 0.3721]]}}, "values": {"formation_energy_eV_per_atom": -1.022, "energy_above_hull_meV_per_atom": 113, "cohesive_energy_eV_per_atom": 4.57, "band_gap_eV": 0.0, "states_at_fermi_level_per_eV_per_atom": 0.67, "unenhanced_sommerfeld_coefficient_mJ_per_K2_per_mol_of_atoms": 1.58, "density_g_per_cm3": 4.91, "volume_Å3_per_atom": 23.25, "magnetic_order": "none", "dimensions_of_bonding": 3, "is_polar": false, "nearest_neighbours_Å": {"Zr–As": 2.93, "Ca–As": 3.04}, "neighbours": {"Ca": "5 As (4 at 3.04 and 1 at 3.15 Å) and 4 Zr at 3.51 Å", "Zr": "4 As at 2.93 Å, 4 Zr at 2.95 Å and 4 Ca at 3.51 Å", "As": "4 Zr at 2.93 Å and 5 Ca (4 at 3.04 and 1 at 3.15 Å)"}, "shortest_distances_of_other_pairs_Å": {"Ca–Ca": 3.79}, "lowest_mixture_of_other_formulas": [{"formula": "Ca3As2", "space_group": "Pnma", "share_of_atoms": 0.556, "formation_energy_eV_per_atom": -1.376, "structure_is_from": "our own calculations"}, {"formula": "Zr3As", "space_group": "P4_2/n", "share_of_atoms": 0.444, "formation_energy_eV_per_atom": -0.834, "structure_is_from": "the Materials Project"}], "energy_above_that_mixture_meV_per_atom": 113}, "notes_on_the_results": {"notes": ["Through its 5 As, Ca shares edges with 8 Ca and 4 Zr, and corners with 4 Ca (Ca–As–Ca 151°) and 12 Zr. Through its 4 As, Zr shares edges with 4 Ca and 6 Zr, and corners with 12 Ca.", "The formation energy is relative to fcc Ca, ω-Zr (lower in r²SCAN than its usual form) and black As (not its usual form).", "No lower state came from starting with parallel or opposed spins. The first, coarse run had moments, which died in the relaxation."]}, "run_times": {"relaxation_and_ground_state": ["The learned potential PET-MAD, first guess at the structure, which DFT may not use (6 atoms): 9 s on 4 vCPUs (AMD EPYC).", "r²SCAN single point, 11 runs: from 9 s (6 atoms, 243 k-points, light settings) to 23 s (12 atoms, 144 k-points, spin-polarised, light settings) on 4 vCPUs (Intel Xeon), summing to 3.1 min.", "r²SCAN single point (12 atoms, 144 k-points, spin-polarised, light settings): 22 s on 16 vCPUs (Intel Xeon).", "r²SCAN relaxation (6 atoms, 400 k-points, spin-polarised, 5 steps): 16 s on 16 vCPUs (Intel Xeon).", "r²SCAN single point with band energies (6 atoms, 400 k-points, bands at 157 k-points): 25 s on 4 vCPUs (Intel Xeon).", "Together these used 25 vCPU-minutes."]}}